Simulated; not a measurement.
{"formula": "Ca2Ni4AlSi3", "space_group": "P-4m2", "property": "optical response and colour of a metal", "method": {"name": "r²SCAN", "program": "dft", "known_error": "In our tests on 21 metals, its reflectance near 633 nm missed the measured one by 4 percentage points in the median, but by 19 to 28 in copper, TiN and AuAl₂, and in an earlier test by 38 in VN."}, "notes": ["The spectrum is that of independent particles, without local fields or spin–orbit coupling. The free electrons' damping isn't calculated, but taken as 0.1 eV. The transitions between bands are smeared by 0.1 eV, and their lifetimes, which would smooth peaks and dips, are left out.", "A reflectance is a flat surface's at normal incidence, and the colour is that of its mirror reflection in daylight. They and ε are means over polarisations. The film is free-standing and has that mean ε, and the sunlight is AM1.5G. The sphere is far smaller than the wavelength, and a value for a range is a mean over photon energy.", "The lowest plasmon is taken as the first energy at which ε₁ rises through zero with an ε₂ under 2, or under 5 if that zero is sharp. The strongest peak of energy loss can lie far higher. Over 8 eV ε₁ often grazes zero, so the plasmon can be many eV wide, and another zero could have counted. Its energy hasn't been tested against measurement."], "values": {"unscreened_plasma_energy_of_free_electrons_eV": 4.69, "least_unscreened_plasma_energy_over_polarisations_eV": 3.87, "polarisation_of_plasmon_and_onset": "across c", "lowest_plasmon_eV": 16.22, "interband_onset_eV": null, "reflectance_percent": {"450 nm": 52, "550 nm": 53, "633 nm": 58, "650 nm": 59}, "permittivity_at_633_nm": {"ε1": -5.7, "ε2": 11}, "interband_ε2": {"0.5 eV": 97, "0.75 eV": 49, "1 eV": 28, "1.25 eV": 20, "1.5 eV": 14, "2 eV": 11, "3 eV": 7.6, "5 eV": 6.4}, "plasmonic_quality_−ε1/ε2_at_633_nm": 0.5, "colour_CIELAB": {"L*": 78, "a*": 4, "b*": 3, "C*": 4}, "sunlight_absorbed_by_an_opaque_piece_percent": 34, "daylight_through_a_10_nm_film_percent": 38, "width_of_hyperbolic_range_eV": 0.0, "absorption_of_a_small_sphere_in_water_um2_per_um3": {"400 to 700 nm": 27, "700 to 1350 nm": 5.7}, "mean_interband_ε2_from_800_to_2500_nm": 37}, "structure": {"cell": {"a": 3.976, "c": 9.658}, "sites": [["Ca", "2g", 0, 0.5, 0.2453], ["Ni", "1a", 0, 0, 0], ["Ni", "1b", 0.5, 0.5, 0], ["Ni", "2g", 0, 0.5, 0.6366], ["Al", "1c", 0.5, 0.5, 0.5], ["Si", "1d", 0, 0, 0.5], ["Si", "2g", 0, 0.5, 0.8786]], "relaxed_in": "r²SCAN", "starting_structure": "a calculated one from the Alexandria database"}, "ground_state": {"method": "r²SCAN", "program": "dft", "energy_above_hull_meV_per_atom": 36, "magnetic_order": "none"}, "notes_on_the_results": {"notes": ["The free electrons' plasma energy is 4.69 eV (5.0 across c and 3.9 along c). The plasmon is given for light polarised across c, where the crystal conducts best. That polarisation's ε₁ first rises through zero at 4.08 eV, but with an ε₂ of 5.8 that is too damped to count as a plasmon. The lowest zero that is sharp, or has little loss, is the plasmon at 16.22 eV.", "For light polarised across c, the ε₂ of the transitions between bands is already over 1 at 0.3 eV, the lowest energy that is looked at, so no onset is given. A clear window, in which it stays under 1 just above the plasmon, is looked for only where the plasmon lies under 5 eV.", "At 633 nm, by axis, ε is −3.8 + 13i across c and −9.7 + 9.0i along c. Depending on the polarisation, it reflects 53% across c and 68% along c, a contrast of 15 points.", "The absorption of a small sphere of it in water has no strong, clear peak between 0.5 and 5 eV, but rises to 60 μm² per μm³ by 5 eV. The sphere's plasmon needs ε₁ near −3.5 and a small ε₂.", "From 3.23 eV to 4.07 eV, ε₁ is negative for one polarisation and positive for another, and that is the widest of several such stretches. But to count as hyperbolic it has to be larger in size than ε₂ in both, and no such range is 0.05 eV wide. Within that stretch it comes nearest at 3.56 eV, where ε is −1.7 + 6.5i across c and 1.6 + 5.9i along c."]}, "run_times": {"this_property": ["r²SCAN single point with independent-particle optics (10 atoms, 384 k-points, 192-point k-mesh for the optics, 135 bands, k·p interpolation between the k-points): 2.2 min on 4 vCPUs (Intel Xeon)."]}}